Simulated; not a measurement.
{"formula": "Bi3GaO6", "space_group": "Cmc2_1", "property": "orbital make-up of the electronic states", "method": {"name": "r²SCAN, with Löwdin's projections of the states", "program": "our DFT code", "known_error": "In our tests on 61 crystals, our DFT code and VASP agreed within 0.05 eV on a centre and 1 point on a share nine times in ten, but another choice of orbitals often changes a share by 10 to 60% of itself, and typically moves a centre by 0.1 eV, or by 0.3 for an early metal's d and 0.7 for a metal's p."}, "notes": ["Our DFT code projects the states on free atoms' orbitals, made orthogonal by Löwdin's method, and our own script averages over energy, so counts and shares are approximate.", "A shell's centre is the mean energy of the middle 80% of its filled states, over all its element's atoms, and its marks are the means around their 10% and 90% points. Its count includes its share of the bonds, so a formally empty shell has one too.", "What a shell has below the lowest energy that is counted, as in the 2s bands of N, O and F, is left out, so its count can be short.", "Energies are from the valence-band top, and states are counted down to −12 eV, or −17 for Bi 6s and Ga 4s. A shell may have gaps between its marks, so its centre is a mean and needn't be a level. Weight in a distant band can pull a mark far out, and the centre too.", "The shares of the highest filled and the lowest empty state are means over any states that are degenerate with them. Those within 0.3 eV can differ, since a flatter band nearby can outweigh that state.", "The rest of the states lies in shells that aren't named, such as most elements' outer s, or in no orbital, as between the atoms.", "These states are calculated without spin–orbit coupling, which would split Bi 6p.", "The remaining notes are on the crystal's structure and ground state.", "With spin–orbit coupling a gap in r²SCAN is usually too narrow, so it needn't be nearer the real one than the gap without."], "values": {"filled_shells": {"Bi 6s": {"electrons_per_atom": 1.8, "centre_eV": -8.11, "lower_mark_eV": -10.0, "upper_mark_eV": -0.5}, "Bi 6p": {"electrons_per_atom": 1.3, "centre_eV": -3.56, "lower_mark_eV": -4.9, "upper_mark_eV": -1.4}, "Ga 4s": {"electrons_per_atom": 0.5, "centre_eV": -5.48, "lower_mark_eV": -6.4, "upper_mark_eV": -4.2}, "Ga 4p": {"electrons_per_atom": 0.8, "centre_eV": -3.64, "lower_mark_eV": -6.3, "upper_mark_eV": -1.8}, "O 2p": {"electrons_per_atom": 5.0, "centre_eV": -2.51, "lower_mark_eV": -5.4, "upper_mark_eV": -0.6}}, "shares_within_0.3_eV_of_the_valence_band_top_percent": {"O 2p": 75, "Bi 6s": 17, "Bi 6p": 5, "Ga 4p": 1, "the rest": 2}, "shares_within_0.3_eV_of_the_conduction_band_bottom_percent": {"Bi 6p": 64, "O 2p": 12, "Ga 4p": 4, "Ga 4s": 3, "Bi 6s": 2, "the rest": 16}, "shares_of_the_highest_filled_state_percent": {"O 2p": 76, "Bi 6s": 16, "Bi 6p": 4, "the rest": 2}, "shares_of_the_lowest_empty_state_percent": {"Bi 6p": 64, "O 2p": 10, "Ga 4p": 3, "Ga 4s": 3, "Bi 6s": 2, "the rest": 18}}, "structure": {"cell": {"a": 9.516, "b": 11.87, "c": 5.447}, "sites": [["Bi", "4a", 0, 0.1005, 0], ["Bi", "8b", 0.1917, 0.3828, -0.0135], ["Ga", "4a", 0, 0.3047, 0.5409], ["O", "4a", 0, 0.276, 0.2131], ["O", "4a", 0, 0.4395, 0.7151], ["O", "8b", 0.1494, 0.0334, 0.2598], ["O", "8b", 0.1634, 0.2492, 0.6943]], "relaxed_in": "r²SCAN", "starting_structure": "a calculated one from the Alexandria database"}, "ground_state": {"method": "r²SCAN", "program": "our DFT code", "energy_above_hull_meV_per_atom": 58, "magnetic_order": "none"}, "notes_on_the_results": {"notes": ["The remaining notes are on the crystal's structure and ground state.", "Without spin–orbit coupling, a wide gap in r²SCAN of an oxide of Bi is typically within about 10% of the measured edge of absorption."]}, "run_times": {"this_property": ["Our DFT code, r²SCAN single point with density of states (20 atoms, 80 k-points, 640-point k-mesh for the density of states): 56 s on 16 vCPUs (AMD EPYC)."]}}